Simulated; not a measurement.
{"formula": "HfSnO4", "space_group": "I4_1md", "property": "spin–orbit splittings at the band edges", "method": {"name": "r²SCAN with spin–orbit coupling", "program": "dft", "known_error": "In our tests on 11 semiconductors with no atom heavier than tellurium, r²SCAN's split-off energies were typically 5% under the measured ones (in Carrier and Wei, arXiv:cond-mat/0403409), while its gaps are usually too narrow, and its spin splittings have had only one test against measurement (Sakano et al., arXiv:1205.3005)."}, "notes": ["The bands, and so the gap, were made self-consistent with spin–orbit coupling, with no atom moved.", "The remaining notes are on the crystal's structure and ground state.", "The gap in r²SCAN is typically 20 to 30% too narrow, by our tests."], "caution": "The crystal's structure or ground state is in some doubt; see the notes after the results.", "values": {"r²SCAN_gap_without_the_coupling_eV": 3.02, "r²SCAN_gap_with_the_coupling_eV": 3.02, "valence_top_at": "Γ", "conduction_bottom_at": "Γ", "valence_spin_splitting_meV": 0, "valence_spin_splitting_coefficient_α_eV_Å": "under 0.05", "conduction_spin_splitting_meV": 0, "conduction_spin_splitting_coefficient_α_eV_Å": "under 0.05"}, "structure": {"cell": {"a": 6.788, "c": 6.439}, "sites": [["Hf", "4a", 0, 0, 0], ["Sn", "4a", 0, 0, 0.4966], ["O", "8b", 0, 0.1952, 0.7461], ["O", "8b", 0, 0.1949, 0.25]], "relaxed_in": "r²SCAN", "starting_structure": "a calculated one from the Alexandria database"}, "ground_state": {"method": "r²SCAN", "program": "dft", "energy_above_hull_meV_per_atom": 50, "magnetic_order": "none"}, "notes_on_the_results": {"notes": ["Without the coupling, neither edge is a threefold level that lies clear of the other bands, so no split-off energy is given.", "Spins at the valence edge: the band's two branches lie within 1 meV of each other. Near Γ they have no splitting that is linear in k, or one with a coefficient under 0.05 eV Å.", "Spins at the conduction edge: the band's two branches lie within 1 meV of each other. Near Γ they have no splitting that is linear in k, or one with a coefficient under 0.05 eV Å. The fit gives about 0.013, which is too small to be resolved here.", "The remaining notes are on the crystal's structure and ground state.", "Learned potentials relaxed some other structures of this formula and put them higher, and DFT didn't calculate them, so one may still be lower."]}, "run_times": {"this_property": ["r²SCAN+SOC single point with band energies (12 atoms, 4×4×4 k-mesh, with a search for the band edges over many further k-points): 20 s on 16 vCPUs (AMD EPYC)."]}}